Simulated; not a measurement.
{"formula": "NbO2", "space_group": "P-1", "property": "optical response and colour of a metal", "method": {"name": "r²SCAN", "program": "dft", "known_error": "In our tests on 21 metals, its reflectance near 633 nm missed the measured one by 4 percentage points in the median, but by 19 to 28 in copper, TiN and AuAl₂, and in an earlier test by 38 in VN."}, "notes": ["The spectrum is that of independent particles, without local fields or spin–orbit coupling. The free electrons' damping isn't calculated, but taken as 0.1 eV. The transitions between bands are smeared by 0.1 eV, and their lifetimes, which would smooth peaks and dips, are left out.", "A reflectance is a flat surface's at normal incidence, and the colour is that of its mirror reflection in daylight. They and ε are means over polarisations. The film is free-standing and has that mean ε, and the sunlight is AM1.5G. The sphere is far smaller than the wavelength, and a value for a range is a mean over photon energy. The dip is the lowest clear local minimum from 390 to 750 nm, and its place is only rough.", "Correlation, which makes the electrons of a narrow d band heavier, is left out, so the real plasma energies are probably lower.", "The lowest plasmon is taken as the first energy at which ε₁ rises through zero with an ε₂ under 2, or under 5 if that zero is sharp. The strongest peak of energy loss can lie far higher. Over 8 eV ε₁ often grazes zero, so the plasmon can be many eV wide, and another zero could have counted. Its energy hasn't been tested against measurement."], "values": {"unscreened_plasma_energy_of_free_electrons_eV": 2.45, "least_unscreened_plasma_energy_over_polarisations_eV": 0.96, "polarisation_of_plasmon_and_onset": "in the direction in which the crystal conducts best", "lowest_plasmon_eV": 12.43, "interband_onset_eV": 0.36, "reflectance_percent": {"450 nm": 17, "550 nm": 26, "633 nm": 26, "650 nm": 25}, "permittivity_at_633_nm": {"ε1": 4.4, "ε2": 6.6}, "dip_in_reflectance": {"wavelength_nm": 400, "reflectance_percent": 13}, "interband_ε2": {"0.5 eV": 3.6, "0.75 eV": 4.5, "1 eV": 5.5, "1.25 eV": 5.1, "1.5 eV": 4.9, "2 eV": 6.6, "3 eV": 1.7, "5 eV": 4.4}, "colour_CIELAB": {"L*": 58, "a*": -6, "b*": 14, "C*": 15}, "sunlight_absorbed_by_an_opaque_piece_percent": 72, "daylight_through_a_10_nm_film_percent": 67, "width_of_hyperbolic_range_eV": 0.54, "absorption_of_a_small_sphere_in_water_um2_per_um3": {"400 to 700 nm": 14, "700 to 1350 nm": 10}, "mean_interband_ε2_from_800_to_2500_nm": 4.9}, "structure": {"cell": {"a": 5.118, "b": 5.162, "c": 5.438, "alpha": 101.13, "beta": 105.8, "gamma": 116.79}, "sites": [["Nb", "1a", 0, 0, 0], ["Nb", "2i", 0.1539, 0.7878, 0.5154], ["O", "2i", 0.0662, 0.3911, 0.2447], ["O", "2i", 0.1941, 0.2002, 0.7603], ["O", "2i", 0.3979, 0.0674, 0.2808]], "relaxed_in": "r²SCAN", "starting_structure": "a calculated one from the Alexandria database"}, "ground_state": {"method": "r²SCAN", "program": "dft", "energy_above_hull_meV_per_atom": 89, "magnetic_order": "none"}, "notes_on_the_results": {"notes": ["The free electrons' plasma energy is 2.45 eV (3.4 at 50° from c, 2.3 at 5° from a and 1.0 at 38° from b). The plasmon is given for light polarised in the direction in which the crystal conducts best. That polarisation's ε₁ first rises through zero at 1.10 eV, but with an ε₂ of 5.8 that is too damped to count as a plasmon. The lowest zero that is sharp, or has little loss, is the plasmon at 12.43 eV.", "Up to 8 eV, the mean ε₂ of the transitions between bands has local peaks of 5.7 at 1.1 eV, 6.5 at 2.0 eV, 6.6 at 4.0 eV and 5.6 at 5.6 eV. For light polarised in the direction in which the crystal conducts best, the ε₂ of the transitions between bands first reaches 1 at 0.36 eV. A clear window, in which it stays under 1 just above the plasmon, is looked for only where the plasmon lies under 5 eV.", "At 633 nm, by axis, ε is 1.5 + 2.8i at 50° from a, 5.2 + 14i at 43° from a and 6.3 + 3.3i at 41° from b. Depending on the polarisation, the reflectance runs from 15 to 44%, a contrast of 29 points.", "Between 0.5 and 5 eV, a small sphere of it in water absorbs with its most prominent peak at 4.63 eV, where its cross-section for each volume is 71 μm² per μm³ and ε is −2.8 + 2.3i for the polarisation that absorbs most. The sphere's plasmon needs ε₁ near −3.5 and a small ε₂.", "From 0.31 eV to 0.85 eV the crystal is hyperbolic: ε₁ is negative for one polarisation and positive for another, and in both larger in size than ε₂. The loss matters least at 0.41 eV, where ε is −52 + 18i at 49° from c and 8.4 + 3.5i at 33° from b. Its lower end is set by the positive ε₁, and just beyond it ε is 3.6 + 3.7i at 35° from b. Its upper end is set by the negative ε₁, and just beyond it ε is −5.6 + 5.6i at 47° from c.", "The remaining notes are on the crystal's structure and ground state.", "The crystal lies 89 meV per atom above another structure of this formula, one from the Materials Project in space group I4_1/a."]}, "run_times": {"this_property": ["r²SCAN single point with independent-particle optics (9 atoms, 560 k-points, 52 empty bands): 10 min on 16 vCPUs (AMD EPYC)."]}}